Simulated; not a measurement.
{"formula": "Sr2RhF8", "space_group": "C2/m", "property": "effective masses", "method": {"name": "r²SCAN without spin–orbit coupling or phonons, as the bare bands' conductivity masses, averaged over each edge's carriers at 300 K", "program": "The DFT code and BoltzTraP2 26.3.1", "known_error": "We have no test on magnets or on bands as narrow as its electrons' and holes', whose masses depend strongly on the functional, and whose real carriers often hop as small polarons."}, "notes": ["A carrier's mass is the harmonic mean over directions.", "The distance to the next band is the least at one k-point, among the states within 0.1 eV of the edge.", "The moments are held in their order, which a real crystal may have lost at 300 K. Another order, even of nearly the same energy, can halve or double a heavy mass.", "Values are capped at 50 mₑ. A heavier mass is only rough, and the interpolation's noise can make it far too light.", "The remaining notes are on the crystal's structure and ground state.", "r²SCAN can choose the wrong magnetic order, or give one to a crystal that really has none."], "caution": "Some of these results are doubtful; see the notes after them.", "structure": {"cell": {"a": 10.079, "b": 7.609, "c": 4.692, "beta": 110.11}, "sites": [["Sr", "4i", 0.3386, 0, 0.6388], ["Rh", "2a", 0, 0, 0], ["F", "4i", 0.1143, 0, 0.758], ["F", "4i", 0.4088, 0, 0.1903], ["F", "8j", 0.1264, 0.1749, 0.2542]], "relaxed_in": "r²SCAN", "starting_structure": "a calculated one from the Alexandria database"}, "values": {"electron_mass_mₑ": "over 50", "electron_masses_by_direction_mₑ": {"along a": 32, "along b": "over 50", "normal to the ab plane": "over 50"}, "electron_density_of_states_mass_mₑ": 19, "effective_density_of_conduction_states_at_300_K_per_cm3": 2e+21, "distance_to_the_next_conduction_band_of_its_spin_eV": 1.88, "hole_mass_mₑ": "over 50", "hole_masses_by_direction_mₑ": {"at 2° from a": "over 50", "along b": "over 50", "at 2° from the normal to the ab plane": "over 50"}, "hole_density_of_states_mass_mₑ": 26, "effective_density_of_valence_states_at_300_K_per_cm3": 3.3e+21, "distance_to_the_next_valence_band_of_its_spin_eV": 0.33}, "ground_state": {"method": "r²SCAN", "program": "dft", "energy_above_hull_meV_per_atom": 19, "magnetic_order": "antiferromagnetic"}, "notes_on_the_results": {"notes": ["Electrons: 31.8 mₑ along a, 56 along b and 4800 normal to the ab plane, with a harmonic mean of 61. Their density-of-states mass, with all bands and valleys, is 18.8 mₑ. At the edge's own wavevector, the next band of its spin lies 2.07 eV higher. Among the states within 0.1 eV of the edge, that vertical distance falls to about 1.88 eV.", "Holes: 85 mₑ at 2° from a, 190 along b and 700 at 2° from the normal to the ab plane, with a harmonic mean of 160. Their density-of-states mass, with all bands and valleys, is 26.0 mₑ. At the edge's own wavevector, the next band of its spin lies 0.39 eV lower. Among the states within 0.1 eV of the edge, that vertical distance falls to about 0.33 eV.", "The gap of these bands, 0.45 eV, is well under HSE06's, 2.30, so their edges may be other states than the real ones, or have other shapes.", "The magnetic cell is twice as large as the crystal's primitive cell. That folds the bands, so the next band can be the same one, brought from another wavevector.", "The remaining notes are on the crystal's structure and ground state.", "Without a U, the gap in r²SCAN of a compound with moments on an open d shell can be several times too narrow.", "The ground state leaves out spin–orbit coupling, which is strong on Rh, and can change or remove the moments, and with them the order and any gap."]}, "run_times": {"this_property": ["r²SCAN single point with band energies, 5 runs (22 atoms, 128 k-points, spin-polarised): from 15 s (bands at 1 k-point) to 64 s (bands at 320 k-points) on 16 vCPUs (AMD EPYC), summing to 2.9 min.", "BoltzTraP2, band interpolation and Boltzmann transport (22 atoms, 8 bands, 46 irreducible k-points): 3 s on 4 vCPUs (AMD EPYC).", "Together these used 47 vCPU-minutes."]}}